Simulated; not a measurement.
{"formula": "Bi4V2O11", "space_group": "Cm", "property": "point defect", "of": {"defect": "Cl on O's site", "site_is_one_of": [["O", "2a", 0.2795, 0, 0.119], ["O", "2a", 0.3731, 0, 0.6435], ["O", "2a", 0.9185, 0, 0.7546], ["O", "4b", 0.132, 0.3988, -0.0022], ["O", "4b", 0.3007, 0.2471, 0.2246], ["O", "4b", 0.3202, 0.2501, 0.7071], ["O", "4b", 0.4914, 0.4023, 0.3817]]}, "method": {"name": "r²SCAN supercell at one k-point, searched from several starting structures in PBEsol, corrected for its size, and set against HSE06's band edges", "program": "VASP 6.6.1, with our DFT code for the band edges and the permittivity, and pydefect 0.10.1 for the correction", "known_error": "Twenty donors' levels were 0.15 eV from measured ones on average, but the seven deeper than 0.1 eV were 0.4 off and the worst 1.4; formation energies were 0.5 eV off for Schottky and Frenkel pairs, nearly all in halides, and a like calculation of neutral oxygen vacancies was 0.8 eV off."}, "notes": ["The band edges are HSE06's, by our DFT code, 3.7 eV apart. Aligned by the mean electrostatic potential, HSE06's valence-band top lies 0.49 eV below r²SCAN's, and its conduction-band bottom 0.40 eV above r²SCAN's, whose gap is 2.80 eV with the supercell's settings. These values leave out spin–orbit coupling, which narrows the ground state's gap by 0.18 eV. Unless it is said below, a deep level stays put while those edges move, so its depth changes by that edge's shift.", "Only the nearest neighbours are listed, so longer bonds may be left out.", "The remaining notes are on the crystal's structure and ground state.", "With spin–orbit coupling a gap in r²SCAN is usually too narrow, so it needn't be nearer the real one than the gap without."], "caution": "Some of these results are doubtful; see the notes after them.", "values": {"stable_charges": null, "transition_levels": null, "formation_energy_with_fermi_level_at_valence_band_top_eV": null, "formation_energy_with_fermi_level_in_mid_gap_eV": null}, "structure": {"cell": {"a": 5.68, "b": 15.153, "c": 5.63, "beta": 92.21}, "sites": [["Bi", "4b", 0, 0.1612, 0], ["Bi", "4b", 0.0706, 0.3238, 0.4774], ["V", "2a", 0.0725, 0, 0.5125], ["V", "2a", 0.502, 0, 0.9422], ["O", "2a", 0.2795, 0, 0.119], ["O", "2a", 0.3731, 0, 0.6435], ["O", "2a", 0.9185, 0, 0.7546], ["O", "4b", 0.132, 0.3988, -0.0022], ["O", "4b", 0.3007, 0.2471, 0.2246], ["O", "4b", 0.3202, 0.2501, 0.7071], ["O", "4b", 0.4914, 0.4023, 0.3817]], "relaxed_in": "r²SCAN", "starting_structure": "a calculated one from the Alexandria database"}, "ground_state": {"method": "r²SCAN", "program": "our DFT code", "energy_above_hull_meV_per_atom": 17, "magnetic_order": "none"}, "notes_on_the_results": {"notes": ["The perfect crystal gains by a distortion that a defect or a carrier set off in another calculation, so it is probably unstable at 0 K, and these numbers are for the undistorted form.", "Charges from +1 to −1 were calculated, in a supercell of 68 atoms whose images lie 9.9 Å apart. There, at one mean-value k-point, away from Γ, VASP relaxed twelve defect structures with PBEsol, and then, with r²SCAN, the best at each charge that the defect held. A relaxation stops, often at its first step in the second functional, once it is predicted to gain under 4 meV more in the first or 8 meV in the second, and that gain is counted. One that runs out of steps may have up to 50 meV left. The size correction (after Kumagai and Oba) uses a static permittivity of 29 to 44 by axis. Of the seven sites that O has, only three were calculated.", "The defect's levels aren't settled, since at a charge of 0 and −1 the whole cell rearranged. Started from the same rearrangement, the perfect supercell gains nothing that matters in PBEsol, so the rearrangement is the defect's own, and reaches too far for this cell.", "The study goes on without counting those runs of the defect, so none of the numbers below is settled. That leaves no calculated state at a charge of −1, though one there may be stable. It may lie far lower, so any formation energy below may be far too high, and any charge beyond those that were calculated is a guess. As the Fermi level rises through the gap, the defect's charge goes from +1 to 0. (+1/0) lies 2.83 eV above the valence-band top and 0.86 eV below the conduction-band bottom: its electron traps itself on a single V (one with 5 O neighbours). That comes from the closed shell's own orbital, counted from the band edge, which avoids the self-interaction that spreads such a carrier. This level moves with that edge, so HSE06's shift is no part of its depth.", "At a charge of +1, it has 4 Bi at 2.75 to 2.86 Å and 6 O at 2.93 to 3.30 Å, where O had 4 Bi at 2.19 to 2.84 Å and 5 O at 2.71 to 3.27 Å. At a charge of 0 the defect has the trapped electron. 74% of its orbital is on one V, with 8% on one O nearby. The V's 5 bonds to O, of 1.68 to 2.42 Å, change by between −0.14 and +0.12 Å.", "Formation energy, not settled: 1.15 eV with the Fermi level in mid-gap (−0.69 eV at the valence-band top and 2.14 eV at the conduction-band bottom), under the conditions of growth that favour the defect most, with chemical potentials, counted from the elements at 0 K, of −1.95 eV for Cl and −1.70 eV for O, in equilibrium with solid BiVO₄ from the Materials Project, solid Bi₂₄V₂O₄₁ from the Materials Project, solid Bi₆V₃O₁₆ from the Materials Project and solid Bi₄VO₈Cl (structure by analogy). Where the energy is below zero, the defect would form until it had moved the Fermi level. A known phase that wasn't calculated might rule that growth out. These energies put the crystal 7 meV per atom above its competing phases of other formulas, which is within the functional's error, so it is taken as level with them, which narrows the chemical potentials' range or fixes them.", "At a charge of 0 the defect can capture a hole from the valence-band top, which frees 2.83 eV. Its luminescence isn't settled, since its levels aren't, so these numbers are only for information. The atoms then move, by 3.9 amu^½ Å in mass-weighted distance, and give 0.82 eV to phonons, so the emission peaks at 2.02 eV. Of that relaxation, 0.27 eV is the correction for the cell's size, mostly for the ions' polarisation beyond it. The motion and its forces are only those within the cell. By the forces that set off that motion, the phonons' mean energy is 70 meV, and so the Huang–Rhys factor is 12. That makes the band 0.57 eV wide at half its height in the cold, and 0.60 eV at 300 K. The two states' parabolas cross 1.2 eV up, which is the classical barrier to capture without light. Any error in HSE06's gap passes into these energies.", "At a charge of 0 and −1 at least one starting structure didn't settle, or rearranged the whole cell, and is left out. It didn't settle on every site, so a lower one may have been missed. At a charge of −1 the extra electrons spread widely from each of the search's usual starting structures that settled in PBEsol, whose conduction band lies too low. So four distorted starting structures were relaxed again at a k-point where that band lies 0.05 eV higher. None gave a settled structure with those electrons localised in the gap. A DX centre isn't ruled out.", "These further numbers aren't settled. States at a charge of 0 and −1 aren't counted, since the whole cell rearranged. If they are counted, then by r²SCAN's own states, at +1, 0 and −1, without the trapped one, (+1/0) lies 1.08 eV below the conduction-band bottom, and the uncounted state at a charge of −1 misses being stable by 0.39 eV. A carrier in a wide orbital is counted from its band edge there, and moves with it from r²SCAN to HSE06. The energy of so spread an electron depends on the cell. At its one k-point, the perfect crystal's lowest empty level lies 0.00 eV above the conduction-band bottom.", "The remaining notes are on the crystal's structure and ground state.", "The crystal's relaxation moved far from the starting structure.", "Such an estimate is often off by about 10 meV per atom. The estimate rests on a structure that a learned potential relaxed, and DFT didn't.", "Another structure of this formula, one from the Materials Project in space group P2_1/c, lies 11 meV per atom below the crystal.", "Without spin–orbit coupling, a wide gap in r²SCAN of an oxide of Bi is typically within about 10% of the measured edge of absorption."]}, "run_times": {"this_property": ["Our DFT code, r²SCAN single point (17 atoms, 36 k-points): 12 s on 4 vCPUs (AMD EPYC).", "Our DFT code, HSE06 single point with band energies (17 atoms, 36 k-points, bands at 4 k-points): 94 s on 16 vCPUs (AMD EPYC).", "Our DFT code, r²SCAN single point with band energies (17 atoms, 90 k-points, bands at 4 k-points): 34 s on 4 vCPUs (AMD EPYC).", "Our DFT code, r²SCAN DFPT Γ-point phonons, permittivity and Born charges with their ground state (17 atoms, 75 k-points, further k-points of its own for the field's response): 86 s on 16 vCPUs (AMD EPYC).", "pydefect, finite-size charge corrections, 17 runs: 2 to 4 s each on 4 vCPUs (AMD EPYC), summing to 40 s.", "Its runs, timed or not, include those on the perfect crystal, and any on an element, but not those behind its hull of competing phases."]}}